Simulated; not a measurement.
{"formula": "Bi3SbTe6", "space_group": "R-3m", "property": "point defect", "of": {"defect": "Se on Te's site", "site": ["Te", "3a", 0, 0, 0]}, "method": {"name": "HSE06 supercell at one k-point, with the atoms relaxed from where r²SCAN+rVV10 left them after a search in PBEsol, and corrected for its size, with r²SCAN+rVV10's changes of energy in a larger supercell of 120 atoms", "program": "VASP 6.6.1, with our DFT code for the band gap and the permittivities, our DFT code for the step to the valence-band top and the gap's change on relaxing, and pydefect 0.10.1 for the correction", "known_error": "This sort of defect wasn't checked systematically, but donors' levels deeper than 0.1 eV were 0.3 eV from measured ones on average, and anion vacancies' 0.5 eV; those tests had no larger supercell and no relaxation in the hybrid. Any check of this hybrid's levels against measurement, here or in the notes, used r²SCAN's step from the supercell's highest filled level to the valence-band top. None was repeated with the hybrid's own step, which is used here. That step is calculated in our DFT code, and is taken to be the same in VASP."}, "notes": ["An electron that might trap itself beside it wasn't sought. Only the nearest neighbours are listed, so longer bonds may be left out. An element's sites are numbered in the order in which the structure lists them.", "The remaining notes are on the crystal's structure and ground state.", "The ground state's band edges weren't searched for again with spin–orbit coupling, so its gap with that may be too wide. The ground state's two gaps alone don't show whether spin–orbit coupling has inverted the bands.", "Without spin–orbit coupling, the gap in r²SCAN+rVV10 of a compound of Pb, Bi or Po can be far wider than the real one, as it is in PbTe and Bi₂Te₃.", "With spin–orbit coupling a gap in r²SCAN+rVV10 is usually too narrow, unless the bands are inverted, so it needn't be nearer the real one than the gap without."], "values": {"host_band_gap_eV": 0.74, "stable_charges": [0], "transition_levels": []}, "structure": {"cell": {"a": 8.737, "c": 31.327}, "sites": [["Bi", "18h", 0.1659, 0.8341, 0.7316], ["Sb", "6c", 0, 0, 0.3972], ["Te", "3a", 0, 0, 0], ["Te", "6c", 0, 0, 0.2126], ["Te", "9e", 0.5, 0, 0], ["Te", "18h", 0.162, 0.838, 0.5481]], "relaxed_in": "r²SCAN+rVV10", "starting_structure": "an ordered model of a disordered alloy, made by putting other elements into a structure from the Materials Project or the Crystallography Open Database and relaxing it with the learned potential PET-OMat"}, "ground_state": {"method": "r²SCAN+rVV10", "program": "our DFT code", "energy_above_hull_meV_per_atom": 0, "magnetic_order": "none"}, "notes_on_the_results": {"notes": ["Charges from +2 to −2 were calculated, in a supercell of 60 atoms whose images lie 11.6 Å apart. There, at one mean-value k-point, away from Γ, VASP relaxed 75 defect structures with PBEsol, and then, with r²SCAN+rVV10, the best at each charge that the defect held. A relaxation stops, often at its first step in the second functional, once it is predicted to gain under 4 meV more in the first or 8 meV in the second, and that gain is counted. One that runs out of steps may have up to 50 meV left. The size correction (after Kumagai and Oba) uses a static permittivity of 25 to 124 by axis. Each of three sites of Te had its own search through the charges. The numbers here are for the site Te1, on which the defect costs least in r²SCAN+rVV10, to within 0.1 eV, in mid-gap. Of the four sites that Te has, only three were calculated.", "VASP then relaxed the perfect cell and three of the defect's structures in HSE06, on the same lattice but without dispersion forces. The perfect cell's atoms moved by up to 0.05 Å, which gained 0.07 eV, and the defect's structures were given the same moves beforehand. The valence-band top is the perfect cell's highest level, moved by HSE06's own step from its k-point to the true top. The gap of 0.74 eV is HSE06's by our DFT code on r²SCAN's structure, plus the 0.03 eV by which relaxing widened it in the crystal's own cell. These values leave out spin–orbit coupling, which narrows the ground state's gap by 0.41 eV. The step from the perfect cell's highest filled level to the valence-band top is 0.36 eV, by two HSE06 runs in our DFT code: the relaxed perfect supercell at its one k-point, and the crystal's own cell on a k-mesh, with its atoms given that part of the supercell's moves which keeps the crystal's symmetry. Having only one k-point shifts that level, usually downwards through the exact exchange, and counting the step from it cancels that error.", "With r²SCAN+rVV10, VASP also relaxed the states that are stable or nearly so in a larger supercell, of 120 atoms whose images lie 16.9 Å apart, and corrected them likewise. That changed their energies by −0.02 eV at 0. HSE06 wasn't run in that cell, and its energies at those charges are given the same changes.", "The defect is neutral at every Fermi level, with no level found in the gap. No positive state was found to be stable in the gap. No negative state was found to be stable in the gap.", "Counting from the valence-band top, the study from r²SCAN+rVV10's energies, in HSE06's gap of 0.71 eV on r²SCAN's structure, has no level in the gap.", "At a charge of 0, it has 6 Bi at 3.13 to 3.17 Å, where Te had 6 Bi at 3.24 Å.", "In HSE06 some of the charge is in a band at a charge of −2, so that state is left out.", "The defect's own relaxation in HSE06 gained 0.02 eV at +2 and 0.00 eV at 0.", "The levels on the other sites are only for information, and are from r²SCAN+rVV10's energies in the first supercell, counted from HSE06's valence-band top. On Te3 it costs 0.05 eV more in mid-gap, and has no level in the gap. On Te2 it costs 0.10 eV more in mid-gap, and has no level in the gap."]}, "run_times": {"this_property": ["Our DFT code, r²SCAN single point (20 atoms, 16 k-points): 9 s on 4 vCPUs (AMD EPYC).", "Our DFT code, r²SCAN single point (20 atoms, 108 k-points): 12 s on 16 vCPUs (AMD EPYC).", "Our DFT code, r²SCAN single point with band energies, 2 runs (20 atoms, 36 k-points): 12 s (bands at 14 k-points) and 15 s (bands at 39 k-points) on 16 vCPUs (AMD EPYC).", "Our DFT code, r²SCAN single point with band energies (20 atoms, 36 k-points, bands at 4 k-points): 22 s on 4 vCPUs (AMD EPYC).", "Our DFT code, HSE06 single point with band energies (20 atoms, 25 k-points, bands at 5 k-points): 4.0 min on 32 vCPUs (AMD EPYC).", "Our DFT code, r²SCAN DFPT Γ-point phonons, permittivity and Born charges with their ground state (20 atoms, 108 k-points, 108-point k-mesh for the density and further k-points of its own for the field's response): 15 min on 16 vCPUs (Intel Xeon).", "pydefect, finite-size charge corrections, 79 runs: 2 to 4 s each on 4 vCPUs, summing to 3.6 min.", "Our DFT code, HSE06 single point of the perfect supercell for the step to the valence-band top (60 atoms, 1 k-point): 21 s on 16 vCPUs (Intel Xeon).", "Our DFT code, HSE06 single point with band edges, on the relaxed atoms, for the step to the valence-band top (20 atoms, 48 k-points): 36 s on 16 vCPUs (Intel Xeon).", "Our DFT code, HSE06 single point with band edges for the step to the valence-band top (20 atoms, 48 k-points): 1.8 min on 16 vCPUs (Intel Xeon).", "Its runs, timed or not, include those on the perfect crystal, and the semilocal search for the defect's structures."]}}